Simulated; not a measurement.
{"what": "Modifying a surface, as before an etch: Br replaced by F, on Si(100)-(2×1), with one Br on each dimer atom", "coverage": "1 exchange in the cell, which is 0.8 per nm², or 1/8 for each (1×1) cell of the unreconstructed face", "series": "The coverage changes, through 1, 2, 4, 6 and 8 in the cell.", "method": "Plane-wave PAW DFT in our DFT code, with a smooth cutoff centred on 570 eV, a Γ-centred 3×3 mesh, a dipole correction, and Gaussian smearing of 0.02 eV, extrapolated to zero. Slabs and gases were relaxed in r²SCAN+rVV10. RPBE, rev-vdW-DF2 and HSE06 are single points on the r²SCAN+rVV10 structures and lattice, and of those only rev-vdW-DF2 has dispersion. The cell keeps the untreated lattice, so a modified layer can be strained. Energies have no zero-point, thermal or spin–orbit terms, and none is a barrier. Each slab's energy had a search for lower electronic states, spin-polarised ones included (a lighter one in HSE06). Each gas is the lowest of a few shapes, in each functional's own lowest spin, which needn't be the measured ground state.", "starting_surface": "Br₈H₁₆Si₅₆, over 118.2 Å². The slab was cut from the bulk crystal, with 7 atomic layers and an H-capped back. The lowest 2 layers and their H are held.", "search": "Basin hopping with short anneals, on the learned potentials PET-MAD-XS and PET-MAD-S (1.6), which have no spin, tried 4,257 structures, with the added atoms on the surface, in its bonds and beneath it. The surface's own atoms could move, but none was added or lost beyond the exchange, which fixes only the net composition. A structure didn't count if a molecule had come off, if two like added atoms had bonded, if one lay among the held atoms, or if it stood over 6 Å above the starting top. DFT calculated 2 of them and relaxed 2, with PET-MAD-S choosing the optimiser's steps. The lowest in this cell needn't be the real surface's form, nor one that it can reach.", "known_errors": "This kind's check against measurements passed for structures, and missed for energies and levels. In r²SCAN+rVV10, 25 bond lengths of adatoms on metals, Si and Ge were off by a mean 1.3% (0.03 Å), and the commonest site was right in all 30 layers, though for I on Ni(100) the lowest structure was a rebuilt one, and not the measured overlayer. It overbound H, O, Cl and I on metals by a mean 12% of the bond to the free atom (0.41 eV in 14 cases, against a mark of 8%), and by 28% in the four with a halogen. On those 14, rev-vdW-DF2 erred by 12% and RPBE by 5%. They take the lowest calculated coverage, which can be below the measured one. In r²SCAN+rVV10, eight changes of a work function, ionisation energy or electron affinity were off by a mean 38% (0.51 eV, against a mark of 25%), and 11 of 12 measured signs were right. The largest error was 87% (2.6 eV), for O on diamond, where the search found a rebuilt layer that the real surface needn't have. No binding energy was checked on a semiconductor. Against nine measured enthalpies of reactions among main-group gases, the bare electronic energies were off by a mean 2% (0.16 eV) in r²SCAN+rVV10, 8% in RPBE, 5% in rev-vdW-DF2 and 2% in HSE06. Against four of tungsten's fluorides, which also lack spin–orbit coupling, r²SCAN+rVV10 overbound by a mean 7% (0.9 eV). Removal energies haven't been checked against measurements, and aren't etch rates. They can jump by several eV between coverages, with how well the hole heals. Of about 1,600 whose remaining atoms another calculation also reached, a fifth were over 10% lower with the rest in its lowest known form. RPBE's removal energies can be far below the others'. In one test each on Si, TiN and HfO₂, relaxing the slabs in RPBE at its own volume raised them by 1, 5 and 19% (up to 0.65 eV), which closed under a fifth of that difference. A second search, twice as hard and from another seed, ended over 0.05 eV a cell above or below the first in 3 of 78 plain overlayers, and in 33 of 76 rebuilt layers. Those 33 differed by a median 3% of the mean reaction energy (0.04 eV), and four by over 10%. On the same structures and one k-point, VASP differed from our DFT code by a mean 0.7% in both 173 reaction energies (0.01 eV) and 100 removal energies (0.03 eV).", "lowest_structure_in_r²SCAN+rVV10": "The added atoms lie on the surface, and break none of its back bonds.", "reaction_energies_eV (negative is downhill)": [{"reaction": "Br(surface) + HF(g) → F(surface) + HBr(g)", "mean_from_the_starting_surface": {"r²SCAN+rVV10": -0.17, "RPBE": -0.38, "rev-vdW-DF2": -0.14, "HSE06": -0.23}, "methods_on_its_sign": "they agree"}, {"reaction": "Br(surface) + 1/2 F₂(g) → F(surface) + 1/2 Br₂(g)", "mean_from_the_starting_surface": {"r²SCAN+rVV10": -2.46, "RPBE": -2.6, "rev-vdW-DF2": -2.41, "HSE06": -2.6}, "methods_on_its_sign": "they agree"}], "taking_off_an_atom": {"about": "The energy to take one atom of the surface into the gas, alone or with ligands from within 5 Å. PET-MAD-S ranked up to 12 unlike atoms that have enough within that reach, mostly with only their own and the nearest others, and DFT relaxed what the easiest of those left behind. That had no further search, so each value is an upper bound on its reaction's energy in this cell. A lone atom was taken from a modified site. Bonds and moves are net changes, since a like atom can drop into the hole. Only these products were tried.", "from_this_surface": [{"leaves_as": "SiF(g)", "its_unpaired_electrons_in_r²SCAN+rVV10": 1, "energy_eV": {"r²SCAN+rVV10": 6.19, "RPBE": 5.11, "rev-vdW-DF2": 5.64, "HSE06": 6.01}, "methods_on_the_sign": "they agree", "bonds_cut": {"Si–Si": 3}, "its_ligands": "It had 1 of its 1 ligand already.", "atoms_tried": 4, "largest_move_of_the_rest_Å": 0.45}], "from_the_starting_surface": [{"leaves_as": "SiBr(g)", "its_unpaired_electrons_in_r²SCAN+rVV10": 1, "energy_eV": {"r²SCAN+rVV10": 6.14, "RPBE": 4.78, "rev-vdW-DF2": 5.68, "HSE06": 5.77}, "methods_on_the_sign": "they agree", "bonds_cut": {"Si–Si": 3}, "its_ligands": "It had 1 of its 1 ligand already.", "atoms_tried": 2, "largest_move_of_the_rest_Å": 1.47}]}, "the_modified_layer": {"about": "All in r²SCAN+rVV10, as means over each group. For the surface's own atoms, two numbers are the values before and after the modification. Bonds are judged by distance. A back bond joins two of the starting surface's atoms, other than H and terminal groups, and counts as broken once it's 25% longer or another atom has gone into it. ICOHP (more negative for a stronger covalent bond, and not a bond energy) and the bond order ICOBI come from our DFT code's own, still provisional projection, and compare only between bonds of the same elements. Bader's charges are left out where their basins are in doubt. Löwdin's depend on the projection, and show only trends.", "added_atoms": [{"atoms": "1 F, bonded to 1 Si", "height_over_those_Å": 1.5, "Bader_charge_e": -0.88, "Löwdin_charge_e": -0.46, "F–Si": {"length_Å": 1.601, "ICOHP_eV": -8.15, "ICOBI": 0.67}}], "lowest_and_highest_added_atom_over_the_starting_top_Å": [-0.6, -0.6], "mean_distance_to_the_nearest_like_added_atom_Å": {"F": 10.87}, "the_surface's_atoms": [{"atoms": "1 Si, bonded to 1 F of the added atoms", "rise_Å": -0.01, "Bader_charge_e": [0.64, 0.91], "change_of_Löwdin_charge_e": 0.42, "back_bonds_an_atom": {"before": 3.0, "kept": 3.0}, "kept_back_bonds": {"to": "Si", "length_Å": [2.375, 2.373], "ICOHP_eV": [-5.28, -5.45], "ICOBI": [0.878, 0.877]}}], "broken_back_bonds_in_the_cell": 0}, "levels_eV": {"about": "The edges are the highest filled and lowest empty levels on the mesh, from the vacuum over the top face. The whole slab's are often states of its untreated back, so the upper half's take only levels with a third or more of their weight above about the starting slab's middle, and can jump by 1 eV or more as a level crosses that share. They are a thin slab's, which may be surface states, and aren't the bulk's ionisation energy or electron affinity.", "edges": {"r²SCAN+rVV10": {"before": {"whole_slab": [-5.92, -4.67], "upper_half": [-5.92, -4.67]}, "after": {"whole_slab": [-6.0, -4.74], "upper_half": [-6.0, -4.74]}}, "HSE06": {"before": {"whole_slab": [-6.23, -4.54], "upper_half": [-6.23, -4.54]}, "after": {"whole_slab": [-6.32, -4.62], "upper_half": [-6.32, -4.62]}}}, "rise_of_the_vacuum_level_over_the_held_atoms'_potential": {"r²SCAN+rVV10": 0.07, "RPBE": 0.08, "rev-vdW-DF2": 0.07, "HSE06": 0.07}}, "other_structures": {"others_that_r²SCAN+rVV10_relaxed_to_within_0.01_to_0.2_eV_a_cell": 0, "some_with_other_sites_or_bonds (which needn't be the next lowest)": [{"r²SCAN+rVV10_energy_above_this_one_eV_a_cell": 1.21, "added_atoms": "1 F bonded to 1 Si. Broken bonds of the surface's own: 1."}]}, "structure": {"about": "Relaxed in r²SCAN+rVV10, in Cartesian Å, and without its 56 deepest atoms.", "cell": [[10.872, 0.0, 0.0], [0.0, 10.872, 0.0], [0.0, 0.0, 31.0]], "added": ["F 5.33 2.82 12.43"], "others": ["Br 2.76 5.39 13.06", "Br 10.86 8.17 13.06", "Br 10.86 2.72 13.03", "Br 5.43 8.17 13.03", "Br 2.82 0.08 13.03", "Br 8.07 5.33 13.03", "Br 8.00 0.15 12.96", "Si 10.35 8.68 10.96", "Si 3.24 4.92 10.94", "Si 0.50 2.21 10.93", "Si 5.94 7.65 10.93", "Si 2.22 0.52 10.93", "Si 7.64 5.93 10.93", "Si 4.94 3.21 10.93", "Si 8.63 10.39 10.93", "Si 9.45 6.87 9.75", "Si 1.29 9.58 9.75", "Si 4.14 6.73 9.73", "Si 1.43 4.02 9.73", "Si 6.86 9.44 9.71", "Si 9.58 1.30 9.71", "Si 6.73 4.14 9.71", "Si 4.02 1.42 9.71"]}, "beyond_DFT": {"method": "The RPA is exact exchange and the random-phase approximation's correlation on PBEsol's orbitals, in our DFT code, as single points without spin on the r²SCAN+rVV10 structures, and rSE adds renormalised single excitations. The slabs have one shifted k-point, or 2×2 where that needed a large correction, and 10 Å or more of vacuum, and the response a cutoff of 200 eV, with our DFT code's own corrections for the mesh and that cutoff. A 2×2 mesh moved three such energies by at most 2%, and six with large corrections by 1 to 22% (about 0.02 eV at most). 400 eV moved three on Si(100) by about 1%. These values haven't been checked against measurements.", "k_mesh": "1×1", "reaction": "Br(surface) + HF(g) → F(surface) + HBr(g)", "mean_from_the_starting_surface_eV": {"RPA": -0.09, "RPA+rSE": -0.21}}, "run_times": ["r²SCAN+rVV10 relaxation of the starting surface in our DFT code, with other functionals' single points (80 atoms): 328 s on 16 vCPUs (AMD EPYC).", "r²SCAN+rVV10 relaxations of a gas in our DFT code, with other functionals' single points, 6 runs (2 atoms): 203 to 1,851 s each on 8 vCPUs (AMD EPYC).", "relaxations with the treatment undone, on the learned potential PET-MAD-S (1.6): 192 s on 16 vCPUs (Intel Xeon).", "r²SCAN+rVV10 relaxations of the surfaces that products leave behind, in our DFT code, with other functionals' single points, 4 runs (78 atoms): 1,304 to 3,752 s each on 16 vCPUs (AMD EPYC, Intel Xeon).", "HSE06 single points in our DFT code, from r²SCAN+rVV10's states, 3 runs (78 to 80 atoms): 43 to 57 s each on one H100.", "basin hopping on the learned potentials PET-MAD-XS and PET-MAD-S (1.6), 2 runs (80 atoms): 625 to 886 s each on 16 vCPUs (AMD EPYC, Intel Xeon).", "r²SCAN+rVV10 relaxations of a coverage's candidates in our DFT code, with other functionals' single points (80 atoms): 642 s on 16 vCPUs (AMD EPYC).", "the RPA on PBEsol's orbitals, in our DFT code, 2 runs (80 atoms): 35 s each on one H100.", "the RPA on PBEsol's orbitals, in our DFT code, 2 runs (2 atoms): 10 to 13 s each on one H200."]}